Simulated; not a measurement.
{"formula": "Ca2Ni2O5", "space_group": "Pbam", "property": "orbital make-up of the electronic states", "method": {"name": "r²SCAN+U (U = 2.4 eV on Ni), with Löwdin's projections of the states", "program": "our DFT code", "known_error": "In our tests on eleven compounds of Cr to Ni, VASP's U, which acts on other orbitals than our DFT code's, gave the d states 1 to 9 points more of the valence edge, in one made the lowest empty state another band's, and moved the d states' centre up by up to 0.4 eV and the anion's p down by up to 0.6 in the five where those were compared, while another choice of orbitals often changes a share by 10 to 60% of itself."}, "notes": ["Our DFT code projects the states on free atoms' orbitals, made orthogonal by Löwdin's method, and our own script averages over energy, so counts and shares are approximate.", "A shell's centre is the mean energy of the middle 80% of its filled states, over all its element's atoms, and its marks are the means around their 10% and 90% points. Its count includes its share of the bonds, so a formally empty shell has one too.", "What a shell has below the lowest energy that is counted, as in the 2s bands of N, O and F, is left out, so its count can be short.", "Energies are from the Fermi level, and states are counted down to −12 eV. A shell may have gaps between its marks, so its centre is a mean and needn't be a level. Weight in a distant band can pull a mark far out, and the centre too.", "The U lowers the filled states of the shell that it acts on and raises the empty ones, so these figures depend on its size.", "Densities of states are of both spins, and are converged to about 5%, except beside narrow peaks and in dips. Those at the Fermi level are averaged over about 0.1 eV, so beside a steep edge they take in its tail.", "The rest of the states lies in shells that aren't named, such as most elements' outer s, or in no orbital, as between the atoms. Most metals' empty p shells aren't projected on, so their neighbours' counts and shares take in part of that weight.", "The empty d shell of Ca is projected on for the shares, and not for the counts.", "The d shell of Ca is wide enough to take in part of the neighbours' states, so its weight at the Fermi level can be too high.", "The remaining notes are on the crystal's structure and ground state.", "r²SCAN+U can choose the wrong magnetic order, or give one to a crystal that really has none."], "caution": "The crystal's structure or ground state is in some doubt; see the notes after the results.", "values": {"filled_shells": {"Ni 3d": {"electrons_per_atom": 8.1, "centre_eV": -3.56, "lower_mark_eV": -5.5, "upper_mark_eV": -0.9}, "O 2p": {"electrons_per_atom": 5.2, "centre_eV": -2.49, "lower_mark_eV": -5.3, "upper_mark_eV": -0.5}}, "states_at_the_fermi_level_per_eV_per_atom": 0.25, "mean_states_per_eV_per_atom_in_ranges_from_the_fermi_level": {"−1.5 to 0 eV": 1.1, "−0.3 to 0 eV": 0.49, "0 to 0.3 eV": 0.097, "0 to 1.5 eV": 0.11}, "shares_at_the_fermi_level_percent": {"O 2p": 80, "Ni 3d": 16, "Ca 3d": 1, "the rest": 2}, "states_at_the_fermi_level_per_eV_per_atom_of_its_element": {"Ca 3d": 0.017, "Ni 3d": 0.18, "O 2p": 0.36}}, "structure": {"cell": {"a": 5.311, "b": 10.048, "c": 3.756}, "sites": [["Ca", "4g", 0.1936, 0.1308, 0], ["Ni", "4h", 0.2313, 0.3737, 0.5], ["O", "2b", 0, 0, 0.5], ["O", "4g", 0.2123, 0.3955, 0], ["O", "4h", 0.0777, 0.711, 0.5]], "relaxed_in": "r²SCAN+U (U = 2.4 eV on Ni)", "starting_structure": "a calculated one from the Materials Project"}, "ground_state": {"method": "r²SCAN+U", "program": "our DFT code", "energy_above_hull_meV_per_atom": 98, "magnetic_order": "ferromagnetic"}, "notes_on_the_results": {"notes": ["Within 1.5 eV of the Fermi level the density of states, per eV and atom and averaged over about 0.1 eV, is highest (1.45) at −1.35 eV. It stays above half of that from −1.58 to −0.38 eV, which reaches beyond those 1.5 eV. Within 1.5 eV of the Fermi level it is lowest (0.059) at +0.25 eV.", "The remaining notes are on the crystal's structure and ground state.", "The electrons with a U may settle in several states, and this is the lowest that a search found in this cell.", "The crystal comes out as a metal with its U, which suits insulators: a U favours moments, and an order of charges or orbitals that would open a gap can be missed."]}, "run_times": {"this_property": ["Our DFT code, r²SCAN+U single point with density of states, 2 runs (18 atoms, 280 k-points, 1,638-point k-mesh for the density of states, spin-polarised): 1.8 to 1.9 min each on 16 vCPUs (AMD EPYC).", "Of these, the runs added for the analysis of the shells (methods run: r²SCAN+U) used 31 vCPU-minutes.", "Of these, the runs added for the analysis of the Fermi level (methods run: r²SCAN+U) used 28 vCPU-minutes.", "A calculation may also rest on runs that weren't added for it."]}}